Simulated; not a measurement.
{"material": "CoGa₃ on 4H-SiC(0001)", "family": "contacts to silicon carbide", "design": {"semiconductor": "4H-SiC", "face": "(0001)", "contact": "CoGa3"}, "name": "CoGa₃ on 4H-SiC(0001)", "semiconductor": "4H-SiC", "semiconductor_face": "(0001)", "contact": "CoGa3", "contact_structure": "relaxed from COD 1536084", "contact_space_group": "P4_2/mnm", "spin": "none, so any magnetic order is left out", "terminating_element": null, "segregated_element": null, "method": "Periodic cells of alternating semiconductor and contact, each with two interfaces and its own orientation of the contact, which takes the strain. The learned potential PET-MAD chose each cell's endings and arrangement. Our DFT code then relaxed all but the semiconductor's middle in r²SCAN (PAW, 480 eV). A barrier joins r²SCAN's Fermi level to the bulk's HSE06 band edges through the electrostatic potential in that middle, with spin–orbit coupling in the valence edge. It is the named face's, and the interface energy is the mean of that face's and the opposite one's. The interface energy is against the bulk semiconductor and the strained contact, whose strain energy is the learned potential's, at the chemical potentials given, and against the pure element for any added atoms. A relaxation has settled once its forces are under 0.12 eV/Å and the next step promises under 0.03 eV, or once they are under 0.35 eV/Å and two steps have gained under 0.03 eV.", "check_against_measurements": {"summary": "This method failed its comparison with measurements on such contacts. Against 8 published barriers of cleanly laid or reacted contacts on bare 6H-SiC, it was 0.39 eV off (root mean square), and 0.18 eV too high on average. Seven more, on oxygen-covered 3C-SiC, were 0.71 eV too low. Over all 15, the difference between two contacts was 0.51 eV off, which is worse than the 0.41 eV of predicting none, and had the right sign in only 12 of 23 pairs that differ by 0.2 eV or more. Most compounds, and interface energies, are unchecked. The calculated gaps are 0.11 to 0.14 eV under the measured ones in Hara's thesis (Kyoto University). So these values are this method's, and aren't known to be a real contact's.", "properties": {}}, "notes": ["with one cell, the barrier is that of the arrangement found, and another search could give a different one", "on this polar face the barrier is rough, as the potential's slope in the semiconductor's middle is followed in a straight line to the face", "every interface is clean and at 0 K; the search lets the outer 3 to 4 Å of each crystal mix, which for a reactive metal can take up most or all of the contact, as that may be only 11 Å thick", "the search is short and can miss the lowest arrangement, and the barriers have no image lowering or band bending", "the k-mesh is shifted to leave out the zone's centre, so states at a band's very edge aren't sampled; a negative barrier means that the Fermi level lies in the band, and its size is rough", "VASP supplied the band edges' small steps from the k-mesh to the true extrema, and the spin–orbit shift", "the search could add or remove outer atoms, so the element that meets the contact needn't be the one that usually ends this face"], "electron_barrier_eV": 0.83, "hole_barrier_eV": 2.3, "hse06_band_gap_eV": 3.14, "interface_energy_J_per_m2": 1.7, "values_are": "means over the cells", "cells_without_a_result": 0, "barrier_standard_error_eV": 0.27, "barrier_standard_error_is": "from the 0.27 eV by which such a contact's cells usually scatter", "chemical_potentials_against_the_elements_eV": {"Si": -0.36, "C": -0.36, "Co": -0.39, "Ga": -0.13}, "cells": [{"contact_face": "(111)", "contact_strains_percent": [5.6, 3.1], "area_angstrom2": 73.7, "formula": "C81Co16Ga45Si81", "electron_barrier_eV": 0.83, "hole_barrier_eV": 2.3, "interface_energy_J_per_m2": 1.7, "rough_electron_barrier_at_the_opposite_face_eV": 2.49, "k_mesh": [4, 4, 1], "largest_force_eV_per_angstrom": 0.232, "relaxation_settled": true, "thickest_mixed_layer_angstrom": 0.0, "contact_atoms": 61, "contact_atoms_over_3.6_angstrom_from_the_semiconductors": 39, "structure_from_the_learned_potential": {"lattice_angstrom": [[9.227, 0.0, 0.0], [-4.614, 7.991, 0.0], [6.162, -3.825, 36.005]], "species": ["Ga", "Ga", "Ga", "Co", "Ga", "Co", "Co", "Co", "Ga", "Ga", "Ga", "Ga", "Ga", "Ga", "Ga", "Ga", "C", "C", "C", "C", "C", "C", "C", "C", "C", "Si", "Si", "Si", "Si", "Si", "Si", "Si", "Si", "Si", "C", "C", "C", "C", "C", "C", "C", "C", "C", "Si", "Si", "Si", "Si", "Si", "Si", "Si", "Si", "Si", "C", "C", "C", "C", "C", "C", "C", "C", "C", "Si", "Si", "Si", "Si", "Si", "Si", "Si", "Si", "Si", "C", "C", "C", "C", "C", "C", "C", "C", "C", "Si", "Si", "Si", "Si", "Si", "Si", "Si", "Si", "Si", "C", "C", "C", "C", "C", "C", "C", "C", "C", "Si", "Si", "Si", "Si", "Si", "Si", "Si", "Si", "Si", "C", "C", "C", "C", "C", "C", "C", "C", "C", "Si", "Si", "Si", "Si", "Si", "Si", "Si", "Si", "Si", "C", "C", "C", "C", "C", "C", "C", "C", "C", "Si", "Si", "Si", "Si", "Si", "Si", "Si", "Si", "Si", "C", "C", "C", "C", "C", "C", "C", "C", "C", "Si", "Si", "Si", "Si", "Si", "Si", "Si", "Si", "Si", "C", "C", "C", "C", "C", "C", "C", "C", "C", "Si", "Si", "Si", "Si", "Si", "Si", "Si", "Si", "Si", "Co", "Co", "Co", "Ga", "Ga", "Ga", "Co", "Ga", "Ga", "Ga", "Ga", "Ga", "Ga", "Co", "Ga", "Ga", "Ga", "Ga", "Co", "Co", "Ga", "Ga", "Co", "Ga", "Ga", "Ga", "Ga", "Ga", "Ga", "Ga", "Ga", "Co", "Ga", "Ga", "Co", "Co", "Ga", "Ga", "Co", "Ga", "Ga", "Ga", "Ga", "Ga", "Ga"], "cartesian_positions_angstrom": [[-1.671, 4.898, -14.529], [4.734, 4.905, -14.52], [1.538, 6.002, -14.238], [-3.082, 7.037, -14.157], [1.532, 1.406, -14.146], [2.918, 3.602, -13.835], [0.142, 3.596, -13.834], [6.152, 0.012, -12.612], [4.248, 7.848, -12.452], [-1.186, 7.848, -12.457], [4.672, 2.325, -12.434], [7.624, 2.321, -12.431], [-3.077, 5.623, -12.318], [0.021, 5.442, -12.291], [3.032, 5.437, -12.284], [1.528, 2.955, -12.115], [1.537, 7.984, -10.488], [9.221, 0.001, -10.404], [-1.536, 7.994, -10.406], [4.614, 2.652, -10.397], [7.684, 2.651, -10.395], [-3.079, 5.328, -10.381], [3.076, 5.328, -10.31], [-0.006, 5.327, -10.313], [1.535, 2.667, -10.237], [6.149, 1.745, -9.824], [3.052, 7.129, -9.795], [-3.078, 7.13, -9.809], [0.019, 7.128, -9.798], [4.613, 4.415, -9.8], [-1.542, 4.415, -9.8], [-0.022, 1.76, -9.776], [3.094, 1.76, -9.776], [1.535, 4.458, -9.7], [-3.077, 7.104, -7.895], [6.15, 1.766, -7.892], [4.617, 4.43, -7.888], [-1.543, 4.431, -7.888], [3.07, 7.11, -7.879], [0.004, 7.109, -7.88], [-0.01, 1.768, -7.868], [3.084, 1.769, -7.868], [1.536, 4.447, -7.827], [4.611, 6.214, -7.268], [-1.537, 6.214, -7.268], [6.151, 3.539, -7.26], [1.538, 0.886, -7.254], [4.619, 0.886, -7.248], [7.682, 0.886, -7.248], [3.082, 3.546, -7.241], [-0.008, 3.545, -7.241], [1.537, 6.228, -7.237], [1.538, 6.219, -5.339], [4.616, 0.887, -5.345], [3.078, 3.55, -5.342], [4.613, 6.214, -5.358], [7.687, 0.887, -5.344], [6.152, 3.548, -5.353], [-1.537, 6.214, -5.358], [1.538, 0.887, -5.35], [-0.002, 3.55, -5.342], [3.077, 7.103, -4.729], [6.152, 1.775, -4.728], [4.616, 4.439, -4.732], [-3.076, 7.101, -4.735], [-0.002, 1.773, -4.729], [-1.54, 4.439, -4.732], [-0.002, 7.104, -4.729], [3.077, 1.773, -4.729], [1.538, 4.44, -4.73], [3.076, 7.103, -2.836], [6.152, 1.776, -2.836], [4.614, 4.44, -2.836], [-3.076, 7.103, -2.836], [0.0, 1.776, -2.836], [-1.538, 4.44, -2.836], [0.0, 7.103, -2.836], [3.076, 1.776, -2.836], [1.538, 4.44, -2.836], [0.0, 0.0, -2.205], [7.69, 2.664, -2.205], [6.152, 5.327, -2.205], [-1.538, 7.991, -2.205], [1.538, 2.664, -2.205], [0.0, 5.327, -2.205], [1.538, 7.991, -2.205], [4.614, 2.664, -2.205], [3.076, 5.327, -2.205], [0.0, 0.0, -0.312], [7.69, 2.664, -0.312], [6.152, 5.327, -0.312], [-1.538, 7.991, -0.312], [1.538, 2.664, -0.312], [0.0, 5.327, -0.312], [1.538, 7.991, -0.312], [4.614, 2.664, -0.312], [3.076, 5.327, -0.312], [3.076, 7.103, 0.312], [6.152, 1.776, 0.312], [4.614, 4.44, 0.312], [-3.076, 7.103, 0.312], [0.0, 1.776, 0.312], [-1.538, 4.44, 0.312], [0.0, 7.103, 0.312], [3.076, 1.776, 0.312], [1.538, 4.44, 0.312], [3.076, 7.103, 2.199], [6.152, 1.776, 2.199], [4.614, 4.44, 2.199], [-3.076, 7.103, 2.199], [0.0, 1.776, 2.199], [-1.538, 4.44, 2.199], [0.0, 7.103, 2.199], [3.076, 1.776, 2.199], [1.538, 4.44, 2.199], [1.538, 6.215, 2.83], [4.614, 0.888, 2.83], [3.076, 3.552, 2.83], [4.614, 6.215, 2.83], [7.69, 0.888, 2.83], [6.152, 3.552, 2.83], [-1.538, 6.215, 2.83], [1.538, 0.888, 2.83], [0.0, 3.552, 2.83], [1.536, 6.215, 4.73], [4.613, 0.889, 4.733], [3.077, 3.552, 4.732], [4.617, 6.216, 4.73], [7.69, 0.89, 4.729], [6.153, 3.552, 4.728], [-1.537, 6.217, 4.729], [1.54, 0.889, 4.733], [-0.0, 3.553, 4.728], [3.076, 7.103, 5.335], [6.152, 1.779, 5.346], [4.618, 4.438, 5.347], [-3.071, 7.104, 5.35], [0.001, 1.779, 5.345], [-1.537, 4.441, 5.346], [-0.003, 7.104, 5.35], [3.076, 1.777, 5.353], [1.535, 4.438, 5.346], [3.076, 7.103, 7.228], [-1.537, 4.444, 7.239], [1.533, 4.439, 7.245], [4.62, 4.438, 7.246], [0.0, 1.78, 7.246], [6.152, 1.78, 7.247], [-3.067, 7.109, 7.253], [-0.007, 7.109, 7.253], [3.076, 1.78, 7.26], [3.076, 5.322, 7.835], [-4.612, 7.992, 7.838], [1.537, 7.992, 7.839], [-1.537, 2.679, 7.868], [-3.066, 5.328, 7.877], [-0.009, 5.328, 7.878], [1.539, 2.665, 7.875], [4.613, 2.664, 7.876], [3.077, 0.012, 7.896], [3.072, 5.306, 9.717], [4.615, 7.976, 9.727], [1.53, 7.977, 9.729], [-3.063, 5.326, 9.777], [-0.016, 5.326, 9.779], [-1.539, 2.681, 9.778], [1.538, 2.659, 9.805], [4.612, 2.66, 9.806], [3.074, 0.026, 9.839], [3.074, 7.081, 10.283], [4.622, 4.45, 10.355], [1.526, 4.448, 10.358], [-0.003, 1.761, 10.34], [6.154, 1.761, 10.342], [-3.081, 7.098, 10.388], [0.002, 7.098, 10.391], [3.075, 1.805, 10.504], [-1.539, 4.454, 10.553], [3.077, 5.396, 11.862], [9.092, 0.046, 11.874], [6.297, 0.048, 11.879], [7.695, 2.091, 12.58], [5.065, 4.316, 12.877], [1.085, 4.304, 12.882], [-1.535, 4.49, 12.862], [-2.886, 6.642, 12.891], [-0.182, 6.638, 12.894], [3.079, 2.593, 12.999], [5.323, 1.244, 13.592], [0.834, 1.23, 13.598], [3.08, 7.012, 13.648], [-1.536, 6.303, 14.881], [6.462, 4.028, 14.917], [-0.318, 4.016, 14.919], [3.079, 0.624, 15.24], [5.41, 6.728, 15.475], [4.469, 2.719, 15.232], [1.688, 2.72, 15.227], [0.741, 6.727, 15.472], [3.079, 4.713, 15.446], [3.076, 7.027, 16.012], [6.354, 1.292, 16.12], [-0.198, 1.293, 16.123], [-1.534, 5.541, 17.087], [0.868, 3.857, 17.243], [5.282, 3.855, 17.249], [3.077, 2.283, 17.284], [4.45, 6.532, 18.013], [1.699, 6.535, 18.01], [7.692, 0.732, 18.052], [-1.537, 2.987, 18.936], [5.338, 1.124, 18.731], [-0.104, 5.071, 18.992], [6.268, 5.073, 18.995], [0.812, 1.128, 18.74], [-1.536, 7.177, 19.218], [3.078, 1.585, 19.557], [1.594, 3.668, 20.011], [4.575, 3.662, 20.02], [7.691, 0.089, 20.252], [5.429, 6.367, 20.68], [0.728, 6.36, 20.679], [-1.531, 4.683, 21.06]]}, "structure_relaxed_in_r2scan": {"lattice_angstrom": [[9.227, 0.0, 0.0], [-4.614, 7.991, 0.0], [6.128, -3.766, 35.991]], "species": ["Ga", "Ga", "Ga", "Co", "Ga", "Co", "Co", "Co", "Ga", "Ga", "Ga", "Ga", "Ga", "Ga", "Ga", "Ga", "C", "C", "C", "C", "C", "C", "C", "C", "C", "Si", "Si", "Si", "Si", "Si", "Si", "Si", "Si", "Si", "C", "C", "C", "C", "C", "C", "C", "C", "C", "Si", "Si", "Si", "Si", "Si", "Si", "Si", "Si", "Si", "C", "C", "C", "C", "C", "C", "C", "C", "C", "Si", "Si", "Si", "Si", "Si", "Si", "Si", "Si", "Si", "C", "C", "C", "C", "C", "C", "C", "C", "C", "Si", "Si", "Si", "Si", "Si", "Si", "Si", "Si", "Si", "C", "C", "C", "C", "C", "C", "C", "C", "C", "Si", "Si", "Si", "Si", "Si", "Si", "Si", "Si", "Si", "C", "C", "C", "C", "C", "C", "C", "C", "C", "Si", "Si", "Si", "Si", "Si", "Si", "Si", "Si", "Si", "C", "C", "C", "C", "C", "C", "C", "C", "C", "Si", "Si", "Si", "Si", "Si", "Si", "Si", "Si", "Si", "C", "C", "C", "C", "C", "C", "C", "C", "C", "Si", "Si", "Si", "Si", "Si", "Si", "Si", "Si", "Si", "C", "C", "C", "C", "C", "C", "C", "C", "C", "Si", "Si", "Si", "Si", "Si", "Si", "Si", "Si", "Si", "Co", "Co", "Co", "Ga", "Ga", "Ga", "Co", "Ga", "Ga", "Ga", "Ga", "Ga", "Ga", "Co", "Ga", "Ga", "Ga", "Ga", "Co", "Co", "Ga", "Ga", "Co", "Ga", "Ga", "Ga", "Ga", "Ga", "Ga", "Ga", "Ga", "Co", "Ga", "Ga", "Co", "Co", "Ga", "Ga", "Co", "Ga", "Ga", "Ga", "Ga", "Ga", "Ga"], "cartesian_positions_angstrom": [[-1.635, 4.919, -14.445], [4.761, 4.825, -14.472], [1.557, 5.901, -14.333], [-3.02, 7.004, -14.111], [1.548, 1.37, -14.085], [2.921, 3.545, -13.836], [0.178, 3.594, -13.834], [6.13, -0.149, -12.596], [4.176, 7.908, -12.422], [-1.131, 7.907, -12.429], [4.773, 2.362, -12.425], [7.577, 2.407, -12.431], [-3.171, 5.667, -12.263], [0.172, 5.489, -12.273], [3.04, 5.465, -12.3], [1.543, 2.972, -12.092], [1.534, 7.972, -10.462], [9.216, 0.004, -10.396], [-1.537, 7.996, -10.401], [4.62, 2.652, -10.395], [7.68, 2.655, -10.397], [-3.086, 5.335, -10.359], [3.071, 5.326, -10.319], [-0.01, 5.334, -10.316], [1.534, 2.672, -10.232], [6.151, 1.74, -9.817], [3.05, 7.123, -9.787], [-3.08, 7.137, -9.791], [0.016, 7.131, -9.783], [4.607, 4.414, -9.788], [-1.545, 4.419, -9.798], [-0.026, 1.766, -9.769], [3.097, 1.766, -9.77], [1.534, 4.458, -9.692], [-3.078, 7.109, -7.885], [6.15, 1.766, -7.888], [4.615, 4.433, -7.882], [-1.545, 4.436, -7.888], [3.071, 7.109, -7.873], [0.0, 7.111, -7.872], [-0.011, 1.772, -7.866], [3.083, 1.771, -7.865], [1.534, 4.451, -7.825], [4.612, 6.216, -7.264], [-1.539, 6.216, -7.265], [6.151, 3.542, -7.262], [1.537, 0.89, -7.252], [4.617, 0.888, -7.246], [7.683, 0.887, -7.247], [3.081, 3.548, -7.242], [-0.011, 3.549, -7.244], [1.536, 6.23, -7.236], [1.537, 6.219, -5.338], [4.615, 0.888, -5.343], [3.077, 3.551, -5.343], [4.613, 6.214, -5.355], [7.687, 0.888, -5.344], [6.151, 3.549, -5.352], [-1.538, 6.215, -5.355], [1.538, 0.888, -5.348], [-0.004, 3.551, -5.344], [3.077, 7.104, -4.731], [6.151, 1.775, -4.73], [4.615, 4.44, -4.734], [-3.076, 7.102, -4.735], [-0.002, 1.774, -4.731], [-1.541, 4.44, -4.734], [-0.002, 7.104, -4.73], [3.076, 1.775, -4.731], [1.537, 4.44, -4.732], [3.076, 7.103, -2.836], [6.152, 1.776, -2.836], [4.614, 4.44, -2.836], [-3.076, 7.103, -2.836], [0.0, 1.776, -2.836], [-1.538, 4.44, -2.836], [0.0, 7.103, -2.836], [3.076, 1.776, -2.836], [1.538, 4.44, -2.836], [0.0, 0.0, -2.205], [7.69, 2.664, -2.205], [6.152, 5.327, -2.205], [-1.538, 7.991, -2.205], [1.538, 2.664, -2.205], [0.0, 5.327, -2.205], [1.538, 7.991, -2.205], [4.614, 2.664, -2.205], [3.076, 5.327, -2.205], [0.0, 0.0, -0.312], [7.69, 2.664, -0.312], [6.152, 5.327, -0.312], [-1.538, 7.991, -0.312], [1.538, 2.664, -0.312], [0.0, 5.327, -0.312], [1.538, 7.991, -0.312], [4.614, 2.664, -0.312], [3.076, 5.327, -0.312], [3.076, 7.103, 0.312], [6.152, 1.776, 0.312], [4.614, 4.44, 0.312], [-3.076, 7.103, 0.312], [0.0, 1.776, 0.312], [-1.538, 4.44, 0.312], [0.0, 7.103, 0.312], [3.076, 1.776, 0.312], [1.538, 4.44, 0.312], [3.076, 7.103, 2.199], [6.152, 1.776, 2.199], [4.614, 4.44, 2.199], [-3.076, 7.103, 2.199], [0.0, 1.776, 2.199], [-1.538, 4.44, 2.199], [0.0, 7.103, 2.199], [3.076, 1.776, 2.199], [1.538, 4.44, 2.199], [1.538, 6.215, 2.83], [4.614, 0.888, 2.83], [3.076, 3.552, 2.83], [4.614, 6.215, 2.83], [7.69, 0.888, 2.83], [6.152, 3.552, 2.83], [-1.538, 6.215, 2.83], [1.538, 0.888, 2.83], [0.0, 3.552, 2.83], [1.537, 6.219, 4.734], [4.614, 0.892, 4.732], [3.077, 3.556, 4.731], [4.617, 6.219, 4.734], [7.69, 0.891, 4.732], [6.153, 3.553, 4.73], [-1.537, 6.218, 4.732], [1.54, 0.892, 4.732], [0.0, 3.554, 4.73], [3.077, 7.106, 5.343], [6.152, 1.779, 5.347], [4.617, 4.442, 5.346], [-3.071, 7.109, 5.352], [0.001, 1.78, 5.347], [-1.537, 4.442, 5.347], [-0.004, 7.109, 5.352], [3.077, 1.781, 5.349], [1.536, 4.442, 5.346], [3.078, 7.106, 7.244], [-1.536, 4.444, 7.237], [1.534, 4.445, 7.244], [4.62, 4.445, 7.244], [0.0, 1.779, 7.246], [6.154, 1.779, 7.247], [-3.067, 7.115, 7.254], [-0.006, 7.114, 7.253], [3.077, 1.787, 7.248], [3.076, 5.326, 7.848], [-4.61, 7.993, 7.86], [1.537, 7.992, 7.859], [-1.536, 2.677, 7.872], [-3.062, 5.336, 7.878], [-0.01, 5.335, 7.878], [1.54, 2.667, 7.87], [4.614, 2.667, 7.869], [3.078, 0.026, 7.899], [3.076, 5.32, 9.744], [4.622, 7.979, 9.752], [1.533, 7.978, 9.751], [-3.052, 5.342, 9.771], [-0.02, 5.34, 9.769], [-1.535, 2.682, 9.774], [1.539, 2.669, 9.782], [4.618, 2.671, 9.782], [3.079, 0.051, 9.829], [3.078, 7.086, 10.355], [4.643, 4.448, 10.326], [1.51, 4.445, 10.33], [0.009, 1.774, 10.349], [6.148, 1.773, 10.342], [-3.059, 7.112, 10.401], [-0.012, 7.108, 10.402], [3.079, 1.834, 10.524], [-1.535, 4.45, 10.556], [3.085, 5.18, 11.832], [9.158, 0.098, 11.864], [6.227, 0.103, 11.86], [7.678, 2.042, 12.562], [5.171, 4.46, 12.824], [0.974, 4.447, 12.802], [-1.541, 4.439, 12.829], [-2.815, 6.737, 12.874], [-0.239, 6.73, 12.874], [3.072, 2.839, 12.991], [5.211, 1.289, 13.543], [0.919, 1.315, 13.54], [3.077, 6.957, 13.566], [-1.54, 6.293, 14.874], [6.484, 3.866, 14.872], [-0.298, 3.986, 14.9], [3.081, 0.575, 15.372], [5.39, 6.648, 15.403], [4.466, 2.637, 15.317], [1.671, 2.647, 15.313], [0.77, 6.68, 15.389], [3.064, 4.644, 15.51], [3.084, 6.968, 15.966], [6.345, 1.196, 16.118], [-0.213, 1.221, 16.098], [-1.54, 5.49, 17.065], [0.784, 3.763, 17.295], [5.367, 3.752, 17.28], [3.073, 2.285, 17.362], [4.439, 6.466, 17.998], [1.699, 6.46, 17.995], [7.7, 0.66, 18.045], [-1.557, 2.924, 19.014], [5.346, 1.038, 18.78], [-0.114, 5.073, 19.004], [6.257, 5.08, 18.977], [0.796, 1.065, 18.764], [-1.537, 7.164, 19.202], [3.055, 1.553, 19.595], [1.581, 3.662, 20.062], [4.561, 3.661, 20.017], [7.677, -0.046, 20.232], [5.436, 6.339, 20.708], [0.693, 6.363, 20.727], [-1.546, 4.658, 21.072]]}}], "run_times": ["structure search with the learned potential PET-MAD (223 atoms): 1,349 s on 16 vCPUs (AMD EPYC).", "r²SCAN relaxation in our DFT code (223 atoms): 472 s on 16 vCPUs (Intel Xeon).", "r²SCAN single point in our DFT code (223 atoms): 1,600 s on 16 vCPUs (AMD EPYC)."]}